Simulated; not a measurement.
{"formula": "BaMoO4", "space_group": "I4_1/a", "property": "the elastic constants, and the bulk, shear and Young's moduli", "method": {"name": "small strains, starting from the crystal as relaxed in r²SCAN", "program": "VASP 6.6.1", "run_in": "r²SCAN", "as_run": ["VASP strained the relaxed crystal, in r²SCAN."], "in_general": "The cell is strained slightly along each independent direction, its atoms are relaxed, and the elastic constants are read from the stresses, in the ground state's own method and magnetic order. The moduli are Hill's means for a dense polycrystal at 0 K. They say how a perfect crystal gives at first, and nothing of when it yields or breaks. Our DFT code, VASP or ABINIT gives the forces and stresses, and our own scripts fit the constants to them. Outside our DFT code they also relax the atoms, and they correct VASP's stress for its cutoff."}, "notes": ["VASP strained the relaxed crystal, in r²SCAN."], "structure": {"origin_choice": 2, "cell": {"a": 5.618, "c": 12.759}, "sites": [["Ba", "4a", 0, 0.25, 0.125], ["Mo", "4b", 0, 0.25, 0.625], ["O", "16f", 0.1211, 0.0178, 0.7026]], "relaxed_in": "r²SCAN", "starting_structure": "a measured one from the Crystallography Open Database"}, "values": {"bulk_modulus_in_GPa": 63, "shear_modulus_in_GPa": 26, "Young's_modulus_in_GPa": 67}, "notes_on_the_results": {"notes": ["Elastic constants in GPa (atoms relaxed under strains of about 1%, x along a and y in the plane of a and b): C₁₁ = 97.0, C₁₂ = 55.8, C₁₃ = 44.9, C₃₃ = 85.5, C₄₄ = 28.4, C₆₆ = 33.9, C₁₆ = −11.5.", "A polycrystal, by Hill's mean: bulk modulus 63.0 GPa, shear modulus 25.5 GPa, Young's modulus 67.4 GPa, Poisson's ratio 0.32."]}, "run_times": {"this_calculation": ["The learned potential PET-OMat, finite-difference Hessian to precondition DFT's relaxation, 5 runs (12 atoms): 10 to 12 s each on 4 vCPUs (Intel Xeon), summing to 54 s.", "VASP, r²SCAN relaxation in a fixed cell for the elastic constants, 5 runs (12 atoms, 5×5×5 k-mesh): from 3.2 min (2 steps) to 14 min (5 steps) on 16 vCPUs, summing to 39 min.", "Together these used 10 vCPU-hours."]}}